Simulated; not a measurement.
{"formula": "AgMnAs2O7", "space_group": "C2", "property": "magnetocrystalline anisotropy and orbital moments", "method": {"name": "r²SCAN with spin–orbit coupling, in the projected form, by second variation", "program": "dft", "known_error": "Our tests hardly cover such a crystal, and so don't give its error. r²SCAN has no unique form for spins that can tilt. On 60 random magnets with small cells, in the DFT code but with older PAW data and coarser k-meshes, the spin–orbit part in its multicollinear form, which we trust less, differed from the projected form's by a median of 21%, and had the other sign for 6. In the projected form, second variation came within 10% of self-consistent runs for 56 of the 58 of those that had both."}, "notes": ["These values belong to the calculated collinear order, which may well not be the real one, and another order would have others.", "The anisotropy is for 0 K, and includes the dipolar energy. We haven't tested the orbital moments against measurements.", "An element's sites are numbered as they come in the structure.", "The remaining notes are on the crystal's structure and ground state.", "In our tests on oxides, the gap in r²SCAN with a U missed measured ones by 0.5 eV on average, and was about as often too wide as too narrow.", "r²SCAN+U can choose the wrong magnetic order, or give one to a crystal that really has none."], "caution": "Some of these results are doubtful; see the notes after them.", "values": {"anisotropy_constant_MJ_per_m3": 0.085, "anisotropy_energy_meV_per_magnetic_atom": 0.074, "easy_axis": "b", "hard_axis": "[1 0 −0.83]", "direction_is_clear_of_the_known_error": null, "orbital_moments_μB": {"spins along b": {"Ag": 0.011, "Mn": -0.021, "O4": -0.003}, "spins along [0.46 0 1]": {"Ag": 0.009, "Mn": -0.019, "O4": -0.002}}}, "structure": {"cell": {"a": 6.847, "b": 8.619, "c": 4.747, "beta": 98.81}, "sites": [["Ag", "2a", 0, 0, 0], ["Mn", "2a", 0, 0.3879, 0], ["As", "4c", 0.2195, 0.7268, 0.4156], ["O", "2b", 0, 0.8094, 0.5], ["O", "4c", 0.1262, 0.2165, 0.2759], ["O", "4c", 0.1741, 0.5605, 0.2444], ["O", "4c", 0.2203, 0.3755, 0.7938]], "relaxed_in": "r²SCAN+U (U = 1.7 eV on Mn)", "starting_structure": "a calculated one from the Open Quantum Materials Database"}, "ground_state": {"method": "r²SCAN+U", "program": "dft", "energy_above_hull_meV_per_atom": 24, "magnetic_order": "antiferromagnetic", "kind_of_order_is_decided_in_this_method": false}, "notes_on_the_results": {"notes": ["In the calculated order, spins are opposed in all of the Mn–Mn pairs at 4.75 Å and in all at 5.50 Å. The real crystal's pattern can be another.", "These values may be far off, even in sign, since it is an insulator whose Mn has 4 of one spin's d orbitals, and none of the other's, over 80% full.", "Spin–orbit coupling is added to the collinear state by second variation. In r²SCAN the spin moments within atomic spheres are Ag ±0.05, Mn ±3.39 μB. This calculation leaves out the U, so its moments and gap differ from the ground state's. Without spin–orbit coupling, and on a rough k-mesh, the gap is about 0.5 eV.", "The easiest direction comes out as b. Spins along [0.46 0 1] cost 0.074 meV per magnetic atom more, and along [1 0 −0.83], the hardest, 0.752. The barrier between the first two is K = 0.085 MJ/m³, to within about 0.001 from the k-points and their smearing. In our tests on insulators semilocal functionals have missed by as much as this K, so which direction is easiest is in some doubt.", "In meV per magnetic atom, the energy along [0.46 0 1] less that along b is made of +0.071 from spin–orbit coupling in second variation and +0.002 from the dipolar fields between the atoms (without a sample's shape). Half the change in each element's spin–orbit energy is Ag +0.013, Mn +0.067, As −0.002, O −0.008. That splits what two elements cause together equally between them, and would add up to the first part if second order were exact.", "Orbital moments are means over a site's atoms, projected on orthogonalised (Löwdin) atomic orbitals, in second variation, and positive where parallel to the atom's spin.", "The dipolar part is summed over the spin density of the run without spin–orbit coupling. It leaves out each atom's field on itself, taking an atom to be all the points that lie nearest to it. With touching spheres as the atoms, it would be +0.003 meV per magnetic atom, in place of +0.002.", "In its projected form, r²SCAN sees the spin density only along the direction that is being tested, so a tilt of the spins away from that direction has no exchange field.", "The finest k-mesh has 480 points, with a smearing of 0.05 eV. The directions are compared by their free energies at that smearing. The PAW data and the cutoff, of 594 eV, are the defaults of the DFT code.", "The remaining notes are on the crystal's structure and ground state.", "The magnetic order is undecided, since the lowest states are too close to rank with confidence.", "The gap depends on the order: in r²SCAN+U and on the same k-points, another state, with a net moment of 4.0 μB per formula unit, has a gap that is 0.20 eV narrower."]}, "run_times": {"this_property": ["r²SCAN single point (22 atoms, 60 k-points, spin-polarised): 41 s on 4 vCPUs (Intel Xeon).", "NumPy and SciPy, dipolar sum over the spin density: 16 s on 4 vCPUs (Intel Xeon).", "r²SCAN single point with force-theorem magnetic anisotropy, continued from the converged state (22 atoms, 60 k-points, 480-point k-mesh for the non-self-consistent bands, spin-polarised): 8.0 min on 4 vCPUs (Intel Xeon).", "Together these used 36 vCPU-minutes."]}}